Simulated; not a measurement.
{"formula": "YWN3", "space_group": "Pm", "property": "spin–orbit splittings at the band edges", "method": {"name": "r²SCAN with spin–orbit coupling", "program": "dft", "known_error": "In our tests on 11 semiconductors with no atom heavier than tellurium, r²SCAN's split-off energies were typically 5% under the measured ones (in Carrier and Wei, arXiv:cond-mat/0403409), while its gaps are usually too narrow, and its spin splittings have had only one test against measurement (Sakano et al., arXiv:1205.3005)."}, "notes": ["The bands, and so the gap, were made self-consistent with spin–orbit coupling, with no atom moved.", "Coordinates of k are in the reciprocal axes of the conventional cell.", "The remaining notes are on the crystal's structure and ground state.", "The gap in r²SCAN is typically 20 to 30% too narrow, by our tests."], "caution": "The crystal's structure or ground state is in some doubt; see the notes after the results.", "values": {"r²SCAN_gap_without_the_coupling_eV": 1.27, "r²SCAN_gap_with_the_coupling_eV": 1.28, "valence_top_at": "near k = (0, 0.01, 0)", "conduction_bottom_at": "near k = (0, 0.01, 0)", "valence_spin_splitting_meV": 5, "valence_spin_splitting_coefficient_α_eV_Å": 0.22, "conduction_spin_splitting_meV": 8, "conduction_spin_splitting_coefficient_α_eV_Å": 0.34}, "structure": {"cell": {"a": 4.05, "b": 3.618, "c": 5.605, "beta": 111.84}, "sites": [["Y", "1a", 0, 0, 0], ["W", "1b", 0.272, 0.5, 0.6306], ["N", "1a", 0.3996, 0, 0.7932], ["N", "1b", 0.1128, 0.5, 0.2879], ["N", "1b", 0.8561, 0.5, 0.7048]], "relaxed_in": "r²SCAN", "starting_structure": "a calculated one from the Alexandria database"}, "ground_state": {"method": "r²SCAN", "program": "dft", "energy_above_hull_meV_per_atom": 81, "magnetic_order": "none"}, "notes_on_the_results": {"notes": ["Without the coupling, neither edge is a threefold level that lies clear of the other bands, so no split-off energy is given.", "Spins at the valence edge: the band's two branches lie 5.3 meV apart. The edge lies 0.012 Å⁻¹ from Γ, where time reversal makes them meet, and 1.3 meV higher than the band there. Near Γ they part by 2αk, with a linear coefficient α of 0.22 eV Å along [0 1 0], 0.08 along [3 0 −1], and next to nothing at right angles to both. The spins mix Rashba's pattern with Dresselhaus's. Their component along any one axis makes up at most 87% of their squared length, with each direction of k weighted by its splitting squared. Rashba's pattern makes up 49% of the spins' squared length, with the same weights.", "Spins at the conduction edge: the band's two branches lie 8.2 meV apart. The edge lies 0.012 Å⁻¹ from Γ, where time reversal makes them meet, and 2.1 meV lower than the band there. Near Γ they part by 2αk, with a linear coefficient α of 0.34 eV Å along [0 1 0], 0.23 roughly along [3 0 −1], and next to nothing at right angles to both. The spins mix Rashba's pattern with Dresselhaus's. Their component along any one axis makes up at most 69% of their squared length, with each direction of k weighted by its splitting squared. Rashba's pattern makes up 45% of the spins' squared length, with the same weights.", "The remaining notes are on the crystal's structure and ground state.", "The crystal lies 81 meV per atom above another structure of this formula, one from our own calculations in space group Pnma."]}, "run_times": {"this_property": ["r²SCAN+SOC single point with band energies (5 atoms, 120 k-points, with a search for the band edges over many further k-points): 10 s on 16 vCPUs (AMD EPYC)."]}}